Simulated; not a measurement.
{"material": "amorphous In₆₆Mg₂₉Ge₅ oxide", "nominal_atomic_percent": {"Ge": 2.1, "In": 27.73, "Mg": 12.18, "O": 57.98}, "how_its_cells_were_made": "The learned potential PET-MAD-S 1.6 cooled 6 melts of about 101 atoms (starting temperature 3200 to 3600 K) at 71 to 240 K/ps, with its pressure corrected to DFT's, to 45% of their starting temperature, and then to 300 K in a few ps. VASP, in r²SCAN+rVV10 without spin, then relaxed each glass's atoms and volume at 0 K. Springs kept the hot anions from pairing. So fast a quench leaves more disorder than a real glass has, and the composition may really crystallise or unmix.", "cell": "Number 1 of 6. One cell's values scatter about the glass's.", "atoms_in_the_cell": {"Ge": 2, "In": 28, "Mg": 12, "O": 58}, "structure": {"method": "A learned potential's quench, last relaxed in r²SCAN+rVV10 by our DFT code.", "cubic_cell_side_angstrom": 10.906, "positions_angstrom": {"Ge": [[2.05, 1.8, 7.6], [5.06, 3.82, 3.84]], "In": [[4.58, 7.3, 6.91], [7.04, 6.27, 5.07], [3.09, 8.94, 10.9], [2.11, 5.73, 8.17], [9.34, 9.36, 10.35], [10.3, 4.25, 8.6], [4.66, 6.17, 10.15], [1.73, 9.17, 8.11], [4.54, 0.53, 9.33], [5.94, 9.04, 1.4], [1.02, 9.12, 2.46], [8.34, 2.13, 6.19], [3.58, 0.92, 2.61], [7.95, 3.08, 3.1], [9.92, 7.43, 7.88], [0.1, 1.51, 3.1], [5.2, 1.24, 5.88], [3.12, 6.5, 2.19], [10.67, 5.56, 3.0], [8.67, 7.67, 1.98], [10.84, 3.77, 5.48], [8.24, 4.84, 10.78], [9.06, 1.72, 0.5], [1.72, 7.29, 5.2], [10.41, 10.71, 5.94], [5.6, 3.79, 8.16], [7.42, 10.75, 3.66], [7.54, 9.6, 6.79]], "Mg": [[2.81, 4.29, 5.28], [7.26, 6.41, 8.25], [1.73, 0.95, 0.01], [6.5, 9.05, 9.5], [0.62, 6.24, 0.26], [2.7, 3.66, 2.04], [5.3, 3.1, 0.61], [4.77, 9.31, 4.34], [7.38, 1.12, 8.82], [9.55, 7.94, 4.92], [2.26, 10.37, 5.34], [2.63, 3.63, 10.2]], "O": [[7.52, 8.22, 0.22], [9.64, 5.98, 1.05], [0.18, 8.6, 6.4], [1.52, 2.2, 9.2], [1.05, 4.89, 9.8], [9.05, 3.1, 9.79], [2.9, 7.48, 9.1], [0.13, 1.49, 1.0], [9.93, 3.65, 3.43], [5.35, 10.56, 2.67], [2.96, 8.81, 6.42], [5.63, 7.49, 8.7], [6.61, 4.63, 3.78], [1.11, 5.21, 4.64], [1.69, 3.22, 6.61], [6.18, 10.34, 5.43], [9.28, 3.85, 6.8], [8.28, 8.69, 8.59], [0.19, 7.6, 3.7], [0.12, 8.54, 9.34], [2.37, 10.45, 1.45], [0.25, 5.82, 7.27], [7.21, 8.71, 3.01], [1.73, 7.7, 0.97], [7.06, 1.86, 4.56], [1.35, 0.27, 6.96], [3.21, 2.17, 0.58], [6.44, 5.08, 9.75], [3.79, 1.5, 7.56], [8.82, 0.42, 7.32], [10.06, 9.12, 1.4], [5.01, 9.84, 10.62], [5.5, 7.64, 5.12], [3.69, 4.9, 3.52], [3.77, 4.58, 8.81], [2.56, 10.5, 9.53], [4.54, 7.49, 0.96], [2.04, 2.32, 3.3], [5.71, 2.19, 9.79], [1.44, 5.18, 1.78], [8.75, 6.46, 3.78], [8.83, 9.77, 4.98], [4.51, 3.22, 5.39], [6.16, 5.44, 6.88], [0.76, 10.53, 4.07], [7.46, 3.32, 1.11], [9.01, 5.91, 9.09], [3.78, 0.25, 4.64], [3.05, 6.01, 6.32], [10.24, 1.75, 5.17], [8.22, 0.19, 10.34], [3.92, 4.75, 0.65], [2.94, 8.15, 3.61], [6.58, 2.22, 7.27], [8.76, 1.12, 2.56], [5.0, 2.64, 2.56], [6.15, 10.53, 8.24], [8.29, 7.36, 6.43]]}}, "density": {"method": "The volume that VASP's r²SCAN+rVV10 gave after the learned potential's quench.", "known_error": "It was 4% from the measured density (root mean square) in 45 oxide glasses and dense films.", "g_per_cm3": 5.86}, "thermal_conductivity": {"method": "Calculated by the harmonic theory of Allen and Feldman, in r²SCAN+rVV10 without spin, by our plane-wave PAW DFT code. That relaxed the cell's atoms again at its volume, to 0.003 eV/Å, and found its force constants by perturbation theory, at 500 eV and Γ. They were interpolated to 4×4×4 wavevectors, with the long-ranged forces of the Born charges. A mode's diffusivity sums its couplings to the others by the heat flux, and we gave that sum's delta function a Gaussian's standard deviation of 1.1 meV, which is four spacings of the lower half of the modes. The modes have Bose–Einstein statistics, and the structure is frozen at every temperature. Anharmonicity, the long free paths of sound waves, any electrons' heat and a film's interfaces are left out.", "known_error": "It usually reads low, and it failed its check on films. For about 55 bulk oxide glasses at room temperature, it gave a median 0.8 of the measured value, and 0.65 to 1.1 for eight in ten. About a quarter of those were measured as diffusivities, which we multiplied by our own heat capacities. For 19 oxide and nitride films the median was 0.8 too, but that range was 0.5 to 1.6, and it predicted the changes between one laboratory's films no better than assuming none. In–Zn and In–Ga–Zn oxides read 0.45 to 0.75, and no oxide of Hf or Zr could be checked. Other temperatures are nearly unchecked, and the cold values can be much lower still, as Si₃N₄'s was at 100 K.", "at_300_k_w_per_m_k": 0.8, "along_x_y_and_z_at_300_k_w_per_m_k": [0.786, 0.757, 0.857], "by_temperature_w_per_m_k": {"100 K": 0.424, "150 K": 0.573, "200 K": 0.679, "250 K": 0.751, "300 K": 0.8, "400 K": 0.859, "500 K": 0.89, "600 K": 0.909}}, "dielectric_response": {"method": "Perturbation theory in r²SCAN+rVV10 by our DFT code, on a shifted 2×2×2 mesh, with the ions' part from the harmonic modes at Γ. One soft mode can dominate that part in a cell.", "known_error": "These weren't themselves checked against measurements. In 356 oxide cells both constants were a median 2% above those of a method in VASP, whose static constant erred by about 25% against measured oxides. That one was 1.6 to 1.8 times too high for five of nine films with much La or Zr, and only 0.4 to 0.6 of the four highest measured constants, those of Nb₂O₅, SrTa₂O₆, LaLuO₃ and a bismuth borate.", "electronic_dielectric_constant": 4.0, "static_dielectric_constant": 12.8, "mean_born_charges_e": {"Ge": 3.33, "In": 3.16, "Mg": 2.06, "O": -2.07}}, "notes_on_the_results": {"remarks": ["1 of the 6 melts showed Bragg peaks at first, and ended amorphous only when cooled again, faster."]}, "run_times": ["r²SCAN+rVV10 relaxation, perturbation theory with a field and Allen–Feldman sums in our DFT code (100 atoms): 552 s on 16 vCPUs (AMD EPYC)."]}